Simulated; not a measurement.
{"formula": "SrCaGa2Al2", "space_group": "P-3m1", "property": "optical response and colour of a metal", "method": {"name": "r²SCAN", "program": "dft", "known_error": "In our tests on 21 metals, its reflectance near 633 nm missed the measured one by 4 percentage points in the median, but by 19 to 28 in copper, TiN and AuAl₂, and in an earlier test by 38 in VN."}, "notes": ["The spectrum is that of independent particles, without local fields or spin–orbit coupling. The free electrons' damping isn't calculated, but taken as 0.1 eV. The transitions between bands are smeared by 0.1 eV, and their lifetimes, which would smooth peaks and dips, are left out.", "A reflectance is a flat surface's at normal incidence, and the colour is that of its mirror reflection in daylight. They and ε are means over polarisations. The film is free-standing and has that mean ε, and the sunlight is AM1.5G. The sphere is far smaller than the wavelength, and a value for a range is a mean over photon energy. The dip is the lowest clear local minimum from 390 to 750 nm, and its place is only rough.", "These are the figures of the magnetic order that is given, and can change much with that order. The plasma energy and colour can be far off if the moments are false.", "The lowest plasmon is taken as the first energy at which ε₁ rises through zero with an ε₂ under 2, or under 5 if that zero is sharp. The strongest peak of energy loss can lie far higher. Over 8 eV ε₁ often grazes zero, so the plasmon can be many eV wide, and another zero could have counted. Its energy hasn't been tested against measurement."], "caution": "The crystal's structure or ground state is in some doubt; see the notes after the results.", "values": {"unscreened_plasma_energy_of_free_electrons_eV": 2.53, "least_unscreened_plasma_energy_over_polarisations_eV": 1.87, "polarisation_of_plasmon_and_onset": "across c", "lowest_plasmon_eV": 12.16, "interband_onset_eV": null, "reflectance_percent": {"450 nm": 38, "550 nm": 44, "633 nm": 54, "650 nm": 54}, "permittivity_at_633_nm": {"ε1": -1.9, "ε2": 18}, "dip_in_reflectance": {"wavelength_nm": 490, "reflectance_percent": 35}, "interband_ε2": {"0.5 eV": 38, "0.75 eV": 30, "1 eV": 17, "1.25 eV": 15, "1.5 eV": 26, "2 eV": 17, "3 eV": 15, "5 eV": 5.8}, "plasmonic_quality_−ε1/ε2_at_633_nm": 0.11, "colour_CIELAB": {"L*": 73, "a*": 8, "b*": 8, "C*": 11}, "sunlight_absorbed_by_an_opaque_piece_percent": 50, "daylight_through_a_10_nm_film_percent": 35, "width_of_hyperbolic_range_eV": 0.0, "absorption_of_a_small_sphere_in_water_um2_per_um3": {"400 to 700 nm": 17, "700 to 1350 nm": 5.7}, "mean_interband_ε2_from_800_to_2500_nm": 24}, "structure": {"cell": {"a": 4.374, "c": 9.08}, "sites": [["Sr", "1a", 0, 0, 0], ["Ca", "1b", 0, 0, 0.5], ["Ga", "2d", "1/3", "2/3", 0.264], ["Al", "2d", "1/3", "2/3", 0.7364]], "relaxed_in": "r²SCAN", "starting_structure": "a calculated one from the Alexandria database"}, "ground_state": {"method": "r²SCAN", "program": "dft", "energy_above_hull_meV_per_atom": 31, "magnetic_order": "ferrimagnetic"}, "notes_on_the_results": {"notes": ["The free electrons' plasma energy is 2.53 eV (2.8 across c and 1.9 along c). The plasmon is given for light polarised across c, where the crystal conducts best. That polarisation's ε₁ first rises through zero at 0.36 eV, but with an ε₂ of 47 that is too damped to count as a plasmon. The lowest zero that is sharp, or has little loss, is the plasmon at 12.16 eV.", "Up to 8 eV, the mean ε₂ of the transitions between bands has local peaks of 37 at 0.6 eV, 26 at 1.6 eV and 16 at 3.1 eV. For light polarised across c, the ε₂ of the transitions between bands is already over 1 at 0.3 eV, the lowest energy that is looked at, so no onset is given. A clear window, in which it stays under 1 just above the plasmon, is looked for only where the plasmon lies under 5 eV.", "At 633 nm, by axis, ε is −1.8 + 24i across c and −2.3 + 7.6i along c. Depending on the polarisation, it reflects 58% across c and 45% along c, a contrast of 12 points by the unrounded values.", "Between 0.5 and 5 eV, a small sphere of it in water absorbs with its most prominent peak at 2.32 eV, where its cross-section for each volume is 21 μm² per μm³ and ε is 1.7 + 4.7i for the polarisation that absorbs most. By 5 eV that cross-section has risen further, to 91. The sphere's plasmon needs ε₁ near −3.5 and a small ε₂.", "From 3.04 eV to 4.86 eV, ε₁ is negative for one polarisation and positive for another, and that is the widest of several such stretches. But to count as hyperbolic it has to be larger in size than ε₂ in both, and no such range is 0.05 eV wide. Within that stretch it comes nearest at 3.52 eV, where ε is −6.7 + 12i across c and 4.1 + 8.2i along c.", "The remaining notes are on the crystal's structure and ground state.", "DFT often gives a metal weak moments that the real one lacks, so this one's may not be real."]}, "run_times": {"this_property": ["r²SCAN single point with independent-particle optics (6 atoms, 726 k-points, 80 bands, k·p interpolation between the k-points, spin-polarised): 1.9 min on 4 vCPUs (AMD EPYC)."]}}